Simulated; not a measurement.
{"formula": "BaFeF4", "space_group": "Cmc2_1", "property": "relaxed structure and ground state", "method": {"name": "BLYP", "program": "dft", "in_general": "The crystal is relaxed with density functional theory in a plane-wave PAW code, using BLYP, a GGA functional, with spin. DFT starts from a learned potential's guess (PET-MAD or PET-OMat) where that lies near the starting structure, and from the starting structure too where the guess goes far. A few collinear magnetic orders are tried wherever a moment survives, and the relaxation keeps the starting symmetry unless such an order lowers it. All this is at 0 K, for perfectly ordered crystals, without zero-point energy, spin–orbit coupling, a Hubbard U or long-range dispersion forces."}, "values": {"volume_Å3_per_atom": 16.43, "density_g_per_cm3": 4.53, "formation_energy_eV_per_atom": -3.053, "band_gap_eV": 0.51, "least_direct_gap_eV": 0.51, "magnetic_order": "antiferromagnetic", "net_spin_moment_μB_per_formula_unit": 0.0, "largest_atomic_spin_moment_μB": 3.29}, "structure": {"cell": {"a": 4.35, "b": 15.318, "c": 5.919}, "sites": [["Ba", "4a", 0, 0.1537, 0], ["Fe", "4a", 0, 0.4143, 0.0389], ["F", "4a", 0, 0.085, 0.5548], ["F", "4a", 0, 0.305, 0.2342], ["F", "4a", 0, 0.329, 0.7633], ["F", "4a", 0, 0.4696, 0.3945]], "relaxed_in": "BLYP", "starting_structure": "a measured one from the Crystallography Open Database", "before_relaxation": {"space_group": "Cmc2_1", "cell": {"a": 4.24, "b": 14.873, "c": 5.834}, "sites": [["Ba", "4a", 0, 0.1508, 0], ["Fe", "4a", 0, 0.4135, 0.0412], ["F", "4a", 0, 0.0799, 0.5474], ["F", "4a", 0, 0.3011, 0.239], ["F", "4a", 0, 0.331, 0.7636], ["F", "4a", 0, 0.4689, 0.3755]]}}, "measured": ["Measured at an unlisted temperature: a = 4.240 Å, b = 14.873 Å and c = 5.834 Å (Averdunk and Hoppe, Zeitschrift für anorganische und allgemeine Chemie 559, 111, 1988; COD 1539611). The relaxed volume is 7.2% larger. In the measured cell, the relaxed fractional coordinates put every atom within 0.10 Å of its measured place."], "notes_on_the_results": {"notes": ["Relaxed BaFeF₄: space group Cmc2_1, 12 atoms in the primitive cell, 16.43 Å³ per atom, 4.53 g/cm³", "Neighbours: Ba has 10 F (9 at 2.69 to 3.03 and 1 at 3.45 Å) [1 more F at 3.67 Å]. Fe has 6 F at 1.97 to 2.27 Å [FeF₆ octahedron, uneven bonds, angles 77 to 103°]. F1 has 2 Fe at 2.18 Å (175° apart) and 2 Ba at 2.84 and 3.45 Å. F2 has 1 Fe at 2.03 Å and 3 Ba (1 at 2.70 and 2 at 2.76 Å). F3 has 1 Fe at 2.09 Å and 3 Ba (2 at 2.69 and 1 at 3.03 Å). F4 has 2 Fe at 1.97 and 2.27 Å (138° apart) and 2 Ba at 2.95 Å. The shortest Ba–Fe distance is 3.64 Å and Fe–Fe 3.96 Å.", "Formation energy: −3.053 eV per atom, from bcc Ba (space group Im-3m), ferromagnetic bcc Fe (space group Im-3m) and F₂ molecules.", "Magnetism: antiferromagnetic, with no net moment. Spins are opposed in all of the Fe–Fe pairs at 3.96 Å and in all at 4.35 Å. The spins form alternating (112) layers, 2.4 Å apart. The pairs that F bridges at over 140° are Fe–F–Fe at 4.35 Å (175°), all opposed. The moments within atomic spheres, whose radii are about 0.4 of each atom's shortest bond and so grow with it, are Fe ±3.29, F2 ±0.05, F3 ±0.05, F4 ±0.04 μB.", "This is the lowest state found from nine collinear starts. On the structure relaxed from parallel spins, rougher runs with fewer k-points give the states these energies in meV per Fe, by the share of Fe–Fe pairs that are opposed: this order (all at 3.97 Å, all at 4.35 Å and half at 6.23 Å), −39; half at 3.97 Å, all at 4.35 Å and half at 6.23 Å, −33; none at 3.97 Å, all at 4.35 Å and half at 6.23 Å, −27; all at 3.97 Å, none at 4.35 Å and none at 6.23 Å, −13.3; parallel, 0. With each relaxed and with the full k-points, this state lies 42 meV per Fe below parallel spins. The list leaves out further states, from −13.3 up.", "Band gap (BLYP): 0.51 eV, direct. That is in the zone of the magnetic cell, which is twice as large as the crystal's primitive cell and folds its bands."]}, "run_times": {"this_calculation": ["BLYP single point, 12 runs: from 7 s (12 atoms, 72 k-points, light settings) to 35 s (12 atoms, 288 k-points, spin-polarised) on 4 vCPUs (AMD EPYC), summing to 4.2 min.", "BLYP single point, 3 runs (24 atoms, spin-polarised): from 16 s (48 k-points, light settings) to 35 s (120 k-points) on 16 vCPUs, summing to 83 s.", "BLYP relaxation, 2 runs (spin-polarised): 22 s (24 atoms, 48 k-points, 6 steps) and 34 s (12 atoms, 135 k-points, 7 steps) on 16 vCPUs (AMD EPYC).", "BLYP single point with band energies, 2 runs (24 atoms, 120 k-points, spin-polarised): 27 s (bands at 31 k-points) and 77 s (bands at 114 k-points) on 16 vCPUs (AMD EPYC).", "Together these used 82 vCPU-minutes."]}}